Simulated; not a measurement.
{"formula": "Pb2AcPaSe6", "space_group": "R3", "property": "Bader charges", "method": {"name": "r²SCAN+rVV10, with Bader's analysis of the density", "program": "our DFT code", "known_error": "In our tests on over 100 crystals, our DFT code's and VASP's mean charges of an element differed by 0.01 e in the median, and by about 0.3 e at most, in perchlorates, where our DFT code's match a calculation with all the electrons."}, "notes": ["A Bader charge is not an oxidation state: in a salt it's usually smaller, and in an alloy it also counts how the atoms share the space.", "Our own script averages the atoms' charges, and gives any maximum of the density on a bond between two like atoms of a non-metal or metalloid to those atoms.", "The values leave out spin–orbit coupling.", "The remaining notes are on the crystal's structure and ground state.", "Few compounds of Pa have been made, so a missing competing phase is likelier than usual.", "Without spin–orbit coupling, the gap in r²SCAN+rVV10 of a compound of Pb, Bi or Po can be far wider than the real one, as it is in PbTe and Bi₂Te₃.", "With spin–orbit coupling a gap in r²SCAN+rVV10 is usually too narrow, so it needn't be nearer the real one than the gap without."], "structure": {"cell": {"a": 7.585, "c": 19.618}, "sites": [["Pb", "3a", 0, 0, 0], ["Pb", "3a", 0, 0, 0.4919], ["Ac", "3a", 0, 0, 0.2016], ["Pa", "3a", 0, 0, 0.6937], ["Se", "9b", 0.004, 0.3774, 0.4336], ["Se", "9b", 0.0476, 0.6662, 0.2704]], "relaxed_in": "r²SCAN+rVV10", "starting_structure": "a calculated one from the Alexandria database"}, "values": {"mean_charges_e": {"Pb": 1.0, "Ac": 2.04, "Pa": 2.19, "Se": -1.04}, "mean_basin_volumes_Å3": {"Pb": 26.9, "Ac": 26.5, "Pa": 20.4, "Se": 37.4}}, "ground_state": {"method": "r²SCAN+rVV10", "program": "our DFT code", "energy_above_hull_meV_per_atom": 83, "magnetic_order": "none"}, "run_times": {"this_property": ["Our DFT code, r²SCAN+rVV10 single point with Bader charges (10 atoms, 5×5×5 k-mesh): 75 s on 4 vCPUs (Intel Xeon)."]}}